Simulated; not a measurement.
{"formula": "Mg4RhIrSi2", "space_group": "P-6m2", "property": "orbital make-up of the electronic states", "method": {"name": "r²SCAN, with Löwdin's projections of the states", "program": "our DFT code", "known_error": "In our tests on 61 crystals, our DFT code and VASP agreed within 0.05 eV on a centre and 1 point on a share nine times in ten, but another choice of orbitals often changes a share by 10 to 60% of itself, and typically moves a centre by 0.1 eV, or by 0.3 for an early metal's d and 0.7 for a metal's p."}, "notes": ["Our DFT code projects the states on free atoms' orbitals, made orthogonal by Löwdin's method, and our own script averages over energy, so counts and shares are approximate.", "A shell's centre is the mean energy of the middle 80% of its filled states, over all its element's atoms, and its marks are the means around their 10% and 90% points. Its count includes its share of the bonds, so a formally empty shell has one too.", "Energies are from the Fermi level, and states are counted down to −12 eV, or −17 for Si 3p. A shell may have gaps between its marks, so its centre is a mean and needn't be a level. Weight in a distant band can pull a mark far out, and the centre too.", "Densities of states are of both spins, and are converged to about 5%, except beside narrow peaks and in dips. Those at the Fermi level are averaged over about 0.1 eV, so beside a steep edge they take in its tail.", "The rest of the states lies in shells that aren't named, such as most elements' outer s, or in no orbital, as between the atoms. Most metals' empty p shells aren't projected on, so their neighbours' counts and shares take in part of that weight.", "These states are calculated without spin–orbit coupling, which would split Ir 5d."], "structure": {"cell": {"a": 4.169, "c": 8.843}, "sites": [["Mg", "2g", 0, 0, 0.3352], ["Mg", "2h", "1/3", "2/3", 0.1657], ["Rh", "1a", 0, 0, 0], ["Ir", "1d", "1/3", "2/3", 0.5], ["Si", "1e", "2/3", "1/3", 0], ["Si", "1f", "2/3", "1/3", 0.5]], "relaxed_in": "r²SCAN", "starting_structure": "a calculated one from the Open Quantum Materials Database"}, "values": {"filled_shells": {"Rh 4d": {"electrons_per_atom": 8.7, "centre_eV": -2.91, "lower_mark_eV": -4.7, "upper_mark_eV": -1.3}, "Ir 5d": {"electrons_per_atom": 8.4, "centre_eV": -3.14, "lower_mark_eV": -5.1, "upper_mark_eV": -1.4}, "Si 3p": {"electrons_per_atom": 3.4, "centre_eV": -3.52, "lower_mark_eV": -5.8, "upper_mark_eV": -0.6}}, "states_at_the_fermi_level_per_eV_per_atom": 0.18, "mean_states_per_eV_per_atom_in_ranges_from_the_fermi_level": {"−1.5 to 0 eV": 0.46, "−0.3 to 0 eV": 0.27, "0 to 0.3 eV": 0.16, "0 to 1.5 eV": 0.17}, "shares_at_the_fermi_level_percent": {"Si 3p": 40, "Rh 4d": 16, "Ir 5d": 15, "the rest": 28}, "states_at_the_fermi_level_per_eV_per_atom_of_its_element": {"Rh 4d": 0.24, "Ir 5d": 0.23, "Si 3p": 0.3}}, "ground_state": {"method": "r²SCAN", "program": "our DFT code", "energy_above_hull_meV_per_atom": 1, "magnetic_order": "none"}, "notes_on_the_results": {"notes": ["Within 1.5 eV of the Fermi level the density of states, per eV and atom and averaged over about 0.1 eV, is highest (0.56) at −0.55 eV. Within 1.5 eV of the Fermi level it is lowest (0.14) at +0.45 eV."]}, "run_times": {"this_property": ["Our DFT code, r²SCAN single point with density of states (8 atoms, 400 k-points, 2,592-point k-mesh for the density of states): 48 s on 4 vCPUs (AMD EPYC)."]}}